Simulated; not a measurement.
{"formula": "K2AuH3", "space_group": "C2/c", "property": "orbital make-up of the electronic states", "method": {"name": "r²SCAN, with Löwdin's projections of the states", "program": "our DFT code", "known_error": "In our tests on 61 crystals, our DFT code and VASP agreed within 0.05 eV on a centre and 1 point on a share nine times in ten, but another choice of orbitals often changes a share by 10 to 60% of itself, and typically moves a centre by 0.1 eV, or by 0.3 for an early metal's d and 0.7 for a metal's p."}, "notes": ["Our DFT code projects the states on free atoms' orbitals, made orthogonal by Löwdin's method, and our own script averages over energy, so counts and shares are approximate.", "A shell's centre is the mean energy of the middle 80% of its filled states, over all its element's atoms, and its marks are the means around their 10% and 90% points. Its count includes its share of the bonds, so a formally empty shell has one too.", "Energies are from the valence-band top, and states are counted down to −12 eV, or −17 for K 3p. A shell may have gaps between its marks, so its centre is a mean and needn't be a level. Weight in a distant band can pull a mark far out, and the centre too.", "The shares of the highest filled and the lowest empty state are means over any states that are degenerate with them. Those within 0.3 eV can differ, since a flatter band nearby can outweigh that state.", "These states are calculated without spin–orbit coupling, which would split Au 5d.", "The remaining notes are on the crystal's structure and ground state.", "The gap in r²SCAN is typically 20 to 30% too narrow, by our tests."], "caution": "Some of these results are doubtful; see the notes after them.", "structure": {"cell": {"a": 10.825, "b": 6.853, "c": 7.443, "beta": 119.96}, "sites": [["K", "8f", 0.1636, 0.1706, 0.1851], ["Au", "4e", 0, 0.5586, 0.25], ["H", "4e", 0, 0.8403, 0.25], ["H", "8f", 0.166, 0.4922, 0.9356]], "relaxed_in": "r²SCAN", "starting_structure": "a calculated one from the Alexandria database"}, "values": {"filled_shells": {"K 3p": {"electrons_per_atom": 6.0, "centre_eV": -14.12, "lower_mark_eV": -14.3, "upper_mark_eV": -14.0}, "Au 5d": {"electrons_per_atom": 9.7, "centre_eV": -3.4, "lower_mark_eV": -5.2, "upper_mark_eV": -1.9}, "H 1s": {"electrons_per_atom": 1.4, "centre_eV": -3.04, "lower_mark_eV": -6.5, "upper_mark_eV": -0.2}}, "shares_within_0.3_eV_of_the_valence_band_top_percent": {"H 1s": 55, "Au 5d": 23, "the rest": 22}, "shares_within_0.3_eV_of_the_conduction_band_bottom_percent": {"H 1s": 2, "Au 5d": 1, "the rest": 98}, "shares_of_the_highest_filled_state_percent": {"H 1s": 55, "Au 5d": 23, "the rest": 22}, "shares_of_the_lowest_empty_state_percent": {"H 1s": 1, "the rest": 99}}, "ground_state": {"method": "r²SCAN", "program": "our DFT code", "energy_above_hull_meV_per_atom": 36, "magnetic_order": "none"}, "notes_on_the_results": {"notes": ["The highest energy at which K 3p holds most of the states is −13.99 eV, and the next band begins 7.20 eV above that.", "The rest of the states lies in shells that aren't named, such as most elements' outer s, or in no orbital, as between the atoms. At the conduction-band bottom it is so large that the named shells are a poor description. Most metals' empty p shells aren't projected on, so their neighbours' counts and shares take in part of that weight."]}, "run_times": {"this_property": ["Our DFT code, r²SCAN single point with density of states (12 atoms, 100 k-points, 900-point k-mesh for the density of states): 16 s on 16 vCPUs (AMD EPYC)."]}}